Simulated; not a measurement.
{"formula": "K2PbHgBr6", "space_group": "R3", "property": "refractive index and optical absorption", "method": {"name": "r²SCAN+rVV10 by independent particles, moved to HSE06's gap, without excitons, local fields, phonons or spin–orbit coupling", "program": "dft", "known_error": "In our tests on 54 crystals with direct gaps over 1.2 eV, it missed the refractive index measured below the gap by 3% on average, while Abbe numbers were about a quarter too high, and absorption near the edge was often only half the measured."}, "notes": ["The onsets share the error of HSE06's gap. In our tests on 150 semiconductors to which it gave 1 to 4 eV, HSE06 missed the measured gap by 0.3 eV on average, and was up to about 1 eV too narrow in ionic ones.", "In our tests on five halides of Tl or Pb, HSE06's gap with the coupling was 0.4 to 1.0 eV narrower than the measured one.", "Coordinates of k are in the reciprocal axes of the conventional cell.", "The remaining notes are on the crystal's structure and ground state.", "With spin–orbit coupling a gap in r²SCAN+rVV10 is usually too narrow, so it needn't be nearer the real one than the gap without."], "caution": "Some of these results are doubtful; see the notes after them.", "values": {"refractive_index_at_long_wavelengths": 2.04, "electronic_permittivity": 4.18, "refractive_index_at_589_nm": 2.22, "refractive_index_at_589_nm_by_polarisation": {"across c": 2.23, "along c": 2.2}, "birefringence_at_long_wavelengths": 0.023, "birefringence_at_589_nm": 0.028, "abbe_number": null, "onset_of_direct_absorption_at_1_per_μm_eV": 2.82, "onset_above_band_gap_eV": 0.65, "onset_of_direct_absorption_at_10_per_μm_eV": 2.82, "direct_absorption_at_589_nm_per_μm": 0, "efficiency_of_an_ideal_solar_cell_0.5_μm_thick_by_direct_absorption_percent": 5.0}, "structure": {"cell": {"a": 7.876, "c": 19.375}, "sites": [["K", "3a", 0, 0, 0], ["K", "3a", 0, 0, 0.4998], ["Pb", "3a", 0, 0, 0.2201], ["Hg", "3a", 0, 0, 0.7198], ["Br", "9b", 0.0023, 0.4017, 0.459], ["Br", "9b", 0.0779, 0.7219, 0.2965]], "relaxed_in": "r²SCAN+rVV10", "starting_structure": "a calculated one from the Alexandria database"}, "ground_state": {"method": "r²SCAN+rVV10", "program": "dft", "energy_above_hull_meV_per_atom": 51, "magnetic_order": "none"}, "notes_on_the_results": {"notes": ["Every transition is moved up by 0.53 eV, which makes the least direct gap 2.82 eV, as in HSE06. The band gap in HSE06 is 2.16 eV, and without phonons nothing is absorbed between the two.", "The transition across r²SCAN+rVV10's least direct gap, at a point near k = (0.64, −0.26, 0.4), is allowed: its Kane energy 2|p|²/m is 1.24 eV, as a mean over polarisations (1.5 across c and 0.74 along c).", "Up to 10 eV, the mean ε₂, smoothed by 0.1 eV, has peaks of 3.8 at 2.9 eV, 3.1 at 3.8 eV, 5.1 at 5.6 eV and 4.8 at 9.0 eV.", "The mean index rises by 0.2440 from 656 to 486 nm, for an Abbe number of 5.0, which doesn't count, since with phonons the crystal would absorb some of that light across its indirect gap.", "Sunlight (AM1.5G) offers 11.3 mA/cm² above the band gap of 2.16 eV, of which a film 500 nm thick on a mirror, with no reflection at its front, absorbs 3.0 by direct transitions. With only the radiative loss of a perfect absorber with that gap, a film's efficiency would be 5.0%. With so indirect a gap a real film also absorbs with a phonon's help, as silicon does, and could be far more efficient.", "Spin–orbit coupling, which is left out, narrows the least direct gap by 0.17 eV, and may move the onsets by as much.", "The remaining notes are on the crystal's structure and ground state.", "Spin–orbit coupling narrows the gap in r²SCAN+rVV10 little, if at all. In our tests on such compounds of Pb, Bi or Po, that gap was typically 20 to 30% narrower than HSE06's, which may itself be too wide."]}, "run_times": {"this_property": ["HSE06 single point with band energies (10 atoms, 3×3×3 k-mesh, bands at 4 k-points): 28 s on 16 vCPUs (Intel Xeon).", "r²SCAN+rVV10 single point with independent-particle optics (10 atoms, 4×4×4 k-mesh, 107 bands, k·p interpolation between the k-points): 87 s on 4 vCPUs (Intel Xeon).", "r²SCAN+rVV10 single point with independent-particle optics (10 atoms, 4×4×4 k-mesh, 1 k-point for the optics, 21 empty bands): 50 s on 4 vCPUs (Intel Xeon).", "Together these used 17 vCPU-minutes."]}}